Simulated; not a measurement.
{"formula": "ZnP3O9", "space_group": "Cc", "property": "relaxed structure and formation energy", "method": {"name": "r²SCAN", "program": "dft", "known_error": "On oxides and halides in our tests, it missed measured formation enthalpies by 0.07 eV per atom and volumes by 1% on average. Its competing phases and elements may have used any of our builds. Put on one zero, their energies agreed within 0.13 meV per atom in nine of ten, but about one magnetic run in fifty ended in another state."}, "notes": ["A learned potential took the relaxation's first steps, and DFT finished it. No distortion of lower symmetry was looked for, except any that an order of spins or orbitals brings, so the crystal may be unstable against one.", "The hull is built from a list of measured and predicted phases of these elements, in the same method. Most of those were relaxed by a learned potential and then loosely by DFT, which in a few left the potential's cell as it was.", "The states at the Fermi level are averaged over about 0.1 eV.", "A label such as P1 counts that element's sites, in the structure's order.", "The formation energy is relative to hcp Zn, black P (measured enthalpies usually start from red P or else from white P, which lies higher) and O₂ molecules.", "Our list of phases has no other structure of this formula, so none was compared.", "r²SCAN can give a metal moments that are too large, or that the real one lacks, and can choose the wrong order."], "structure": {"cell": {"a": 13.198, "b": 6.543, "c": 9.442, "beta": 127.51}, "sites": [["Zn", "4a", 0, 0.2331, 0], ["P", "4a", 0.1394, 0.4147, 0.825], ["P", "4a", 0.2567, 0.0624, 0.7701], ["P", "4a", 0.3579, 0.3951, 0.6727], ["O", "4a", 0.0363, 0.3422, 0.8331], ["O", "4a", 0.096, 0.4877, 0.1527], ["O", "4a", 0.1347, 0.0073, 0.1012], ["O", "4a", 0.2273, 0.4248, 0.4787], ["O", "4a", 0.2359, 0.2346, 0.8709], ["O", "4a", 0.3379, 0.1748, 0.7206], ["O", "4a", 0.3402, 0.0935, 0.4083], ["O", "4a", 0.3644, 0.4504, 0.2943], ["O", "4a", 0.4698, 0.3875, 0.6708]], "relaxed_in": "r²SCAN", "before_relaxation": {"source": "a calculated one from the Alexandria database", "space_group": "Cc", "cell": {"a": 13.518, "b": 6.658, "c": 9.649, "beta": 127.49}, "sites": [["Zn", "4a", 0, 0.2329, 0], ["P", "4a", 0.1405, 0.4145, 0.8269], ["P", "4a", 0.257, 0.0688, 0.7685], ["P", "4a", 0.3577, 0.3986, 0.6709], ["O", "4a", 0.0427, 0.3389, 0.8406], ["O", "4a", 0.0942, 0.4864, 0.1563], ["O", "4a", 0.1367, 0.0067, 0.1061], ["O", "4a", 0.2286, 0.4283, 0.4794], ["O", "4a", 0.2364, 0.2387, 0.8679], ["O", "4a", 0.3343, 0.1804, 0.7155], ["O", "4a", 0.3416, 0.0846, 0.4052], ["O", "4a", 0.3668, 0.448, 0.2923], ["O", "4a", 0.4658, 0.3844, 0.6653]]}}, "values": {"formation_energy_eV_per_atom": -2.013, "energy_above_hull_meV_per_atom": 98, "cohesive_energy_eV_per_atom": 4.87, "band_gap_eV": 0.0, "states_at_fermi_level_per_eV_per_atom": 0.27, "unenhanced_sommerfeld_coefficient_mJ_per_K2_per_mol_of_atoms": 0.64, "density_g_per_cm3": 3.1, "volume_Å3_per_atom": 12.44, "magnetic_order": "ferromagnetic", "kind_of_order_is_decided_in_this_method": true, "net_moment_μB_per_formula_unit": 1.0, "dimensions_of_bonding": 3, "is_polar": true, "nearest_neighbours_Å": {"P–O": 1.49, "Zn–O": 2.04}, "neighbours": {"Zn": "6 O (2 at 2.04, 2 at 2.05 and 2 at 2.06 Å) [ZnO₆ octahedron, angles 81 to 106°]", "P1, P2 and P3": "4 O at 1.49 to 1.60 Å", "O1, O2, O3, O7, O8 and O9": "1 P at 1.49 to 1.50 Å and 1 Zn at 2.04 to 2.06 Å (P–O–Zn 134 to 144°)", "O4, O5 and O6": "2 P at 1.58 to 1.60 Å (139 to 144° apart)"}, "lowest_mixture_of_other_formulas": [{"formula": "ZnP4O11", "space_group": "P2_1/c", "share_of_atoms": 0.615, "formation_energy_eV_per_atom": -2.181, "structure_is_from": "the Materials Project"}, {"formula": "ZnP2O6", "space_group": "C2/c", "share_of_atoms": 0.346, "formation_energy_eV_per_atom": -2.219, "structure_is_from": "the Materials Project"}, {"formula": "O2", "space_group": "C2/m", "share_of_atoms": 0.038, "formation_energy_eV_per_atom": -0.028, "structure_is_from": "the Materials Project"}], "energy_above_that_mixture_meV_per_atom": 98}, "notes_on_the_results": {"notes": ["Through its 6 O, Zn shares corners with 6 P. Through its 4 O, each P shares corners with 2 Zn and 2 P (P–O–P 139 to 144°).", "Any gap is under 0.05 eV. Its Fermi level lies about 0.3 eV below a gap of about 5.8 eV, with 2 holes between them for every 26 atoms. The crystal's carriers and moments are those of holes in its anions' p bands. A functional without exact exchange spreads such holes too far, and so can a hybrid on the same symmetric structure. A real crystal would probably trap them, on single anions or in bonds between two, and not be a magnetic metal."]}, "run_times": {"relaxation_and_ground_state": ["The learned potential PET-MAD, first guess at the structure, which DFT may not use (26 atoms): 12 s on 4 vCPUs (AMD EPYC).", "r²SCAN single point, 16 runs (spin-polarised): from 11 s (26 atoms, 72 k-points, light settings) to 2.6 min (52 atoms, 144 k-points) on 16 vCPUs (AMD EPYC), summing to 12 min.", "r²SCAN single point (26 atoms, 60 k-points, light settings): 19 s on 4 vCPUs (AMD EPYC).", "r²SCAN relaxation, 4 runs (spin-polarised): from 43 s (26 atoms, 120 k-points, 7 steps) to 5.8 min (52 atoms, 75 k-points, 19 steps) on 16 vCPUs (AMD EPYC), summing to 16 min.", "r²SCAN single point with band energies, 2 runs (26 atoms, 288 k-points, spin-polarised): 46 s (bands at 5 k-points) and 2.0 min (bands at 206 k-points) on 16 vCPUs (AMD EPYC).", "Together these used 8.2 vCPU-hours."]}}